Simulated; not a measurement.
{"formula": "Fe5SiB2", "space_group": "I4/mcm", "property": "vacancy", "of": {"defect": "B vacancy", "charge": 0}, "method": {"name": "r²SCAN supercell, relaxed in a fixed cell", "program": "dft", "known_error": "In 25 pure metals the vacancy's energy was 0.3 eV from the measured one on average and up to 1.1 eV off; no alloy or metallic compound was checked, and of magnetic compounds only two oxides, whose O vacancies were 0.3 and 0.9 eV too high."}, "notes": ["It is in a ferromagnetic supercell of 80 atoms that repeats every 10.2 Å.", "In the compound the chemical potential of B is at most its element's, and wherever it is lower, the vacancy costs less by as much.", "The remaining notes are on the crystal's structure and ground state.", "r²SCAN can give a metal moments that are too large, or that the real one lacks, and can choose the wrong order."], "values": {"formation_energy_with_its_atom_put_in_its_element_eV": 1.17, "the_same_with_no_atom_moved_eV": 1.28, "element_as": "α-rhombohedral B (space group R-3m)", "change_of_net_moment_muB": 0.3}, "structure": {"cell": {"a": 5.549, "c": 10.262}, "sites": [["Fe", "4c", 0, 0, 0], ["Fe", "16l", 0.1682, 0.6682, 0.1381], ["Si", "4a", 0, 0, 0.25], ["B", "8h", 0.3825, 0.8825, 0]], "relaxed_in": "r²SCAN", "starting_structure": "a calculated one from the Materials Project"}, "ground_state": {"method": "r²SCAN", "program": "dft", "energy_above_hull_meV_per_atom": 0, "magnetic_order": "ferromagnetic"}, "notes_on_the_results": {"notes": ["Relaxing moves the nearest atoms: 1 B by 0.05 Å outwards; 6 Fe by between 0.04 Å inwards and 0.11 Å outwards.", "A learned potential (PET-OMat) gave DFT its first guess, and found no other low minimum by pushing the atoms around this vacancy."]}, "run_times": {"this_property": ["The learned potential PET-OMat, relaxations of a supercell with a vacancy (79 atoms, 1 defect position): 29 s on 16 vCPUs (AMD EPYC).", "r²SCAN relaxation in a fixed cell, 2 runs (3×3×3 k-mesh, spin-polarised, 4 steps): 2.1 min (79 atoms) and 2.3 min (80 atoms) on 16 vCPUs (AMD EPYC).", "r²SCAN single point, 2 runs (spin-polarised): 1.7 min (79 atoms, 3×3×3 k-mesh) and 2.0 min (16 atoms, 960 k-points) on 16 vCPUs (AMD EPYC).", "r²SCAN single point (16 atoms, 135 k-points, spin-polarised): 17 s on 4 vCPUs (AMD EPYC).", "r²SCAN single point (79 atoms, 192 k-points, spin-polarised): 6.3 min on 32 vCPUs (AMD EPYC).", "Together these used 5.7 vCPU-hours.", "Its runs, timed or not, include those on the perfect crystal, but not any shared ones behind its element's energy."]}}